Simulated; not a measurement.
{"property": "the formation energy and dipole of a step, from a vicinal face", "crystal": "hcp Co", "terrace": "(10-11)", "step": "the step along [-12-10] (that of faces tilted towards (0001))", "vicinal_face": "(30-34)", "PBEsol_sizes_ang": {"terraces' width": 14.49, "step's period": 2.45, "step's height": 1.87}, "series": ["The step along [-12-10] (that of faces tilted towards (0001)) on Co(10-11), by the terraces' width", "The step along [-12-10] (that of faces tilted towards (0001)) between (10-11) terraces, on the (30-34) faces of hcp crystals, by the crystal"], "method": "Plane-wave PAW DFT in VASP 6.6.1, in r²SCAN+rVV10, PBEsol, RPBE and LDA, with the dataset Co (made for PBE), a cutoff of 400 eV and 0.3 eV of first-order Methfessel–Paxton smearing, from which the energies are extrapolated to none. In rVV10, b is 11.95. PBEsol relaxed the atoms, keeping their symmetry, until no force passed 0.010 eV/Å, with rough real-space projectors and 20 k-points in the whole zone. Each method's energy is a single point on that structure, stretched to the method's own bulk lattice, on 112 k-points in PBEsol and as dense a mesh in the others. Each slab's energy includes a small correction for the truncation of its Ewald sum. The runs began ferromagnetic, with collinear spins. There is no spin–orbit, zero-point or thermal term. No reconstruction was tried, though some real faces and edges have one.", "definitions": "A vicinal face is a regular staircase of terraces and steps, each one layer high. The step's energy is the face's energy less that of its terraces, for each period or length of step, so it includes the steps' interaction at this spacing. The terraces' part is read from a straight line through the energies of relaxed flat slabs of 4 to 14 layers, whose single points have 987 k-points, at as many Co atoms for the area projected on the terrace. That fit, and the mean that gives the terrace's work function, weight the thicker slabs more. A layer is a close pair of atomic planes, and the terrace ends in a whole pair. No rotation maps this terrace onto itself, so of two steps that descend opposite ways along its mirror line, only the sum of the energies is free of convention. Each one's own depends on our counting the terraces' area by perpendicular projection. The edge can end at different rows of atoms, and 2 such endings are given, from the lowest in PBEsol up. The dipole is the fall in the work function from the flat terrace's, times the face's area for each period of step and the vacuum's permittivity, and is positive with its positive end outward. Each slab was cut from the bulk crystal with a centre of inversion, so that its two faces are alike, and no atom is held. Lengths are in Å, and atoms are listed from the outermost in. Neighbours are those within 2.92 Å as cut. An atom's move and the mean change in its distances to them are from the slab as cut. Its d centre is the mean energy of its filled d states, relative to the Fermi level. Its moment is that within its PAW sphere.", "known_errors": "This method missed our check against 13 measured step energies, some of which are free energies at high temperature. r²SCAN+rVV10's median error was 17% (PBEsol 11%, LDA 14%, RPBE 41%), within our mark of 20%, but only 61% of clearly different pairs came in the right order, where we asked for 80%. Its eight values on Cu, Ag, Pt and Pb were all within 20%, and two on TiN(100) within 31%. On Nb(110) it was five times the measured value, whose surface probably held oxygen. Its dipoles were 28% under the measured one on Cu(111), and 76% under on Pt(111). In PBEsol tests, steps' energies on Cu(111), Cu(100), Ru(0001), Mo(110) and Ir(111) stayed within ±1.5% in slabs 16 to 24 Å thick. Al's were up to 17% higher at 18 Å than at 24 Å with a denser k-mesh and wider smearing, and their dipoles were up to 3.5 times as large, or of the other sign. From 24 to 36 Å, four of Al's then stayed within ±3%, though their dipoles still moved by 10 to 28%. One on Ir(110) varied by ±9% from 18 to 30 Å, one on Pb(100) by ±10% from 18 to 24 Å, and one on Pb(111) by ±13% from 18 to 36 Å. On wide terraces of Cu and Ag, a k-mesh 1.7 times as dense each way moved them by 1 to 3%. Relaxing in each method moved those on Cu, Ru, Mo and TiN(100) by at most 0.5%. None of 13 steps found a lower structure when shaken in a cell twice as long. For cobalt, r²SCAN+rVV10 may be unreliable. Unlike PBEsol, RPBE and the LDA, it puts the fcc crystal below the hcp one in our runs, and its energies of steps on fcc Co(100) are 53 to 71% above PBEsol's.", "endings": [{"ending": "the first, in which the atom with fewest neighbours is Co, with 7", "step_energy_meV_per_period": {"r²SCAN+rVV10": 243, "PBEsol": 262, "RPBE": 198, "LDA": 289}, "step_energy_meV_per_ang": {"r²SCAN+rVV10": 98.6, "PBEsol": 106.8, "RPBE": 78.6, "LDA": 119.1}, "agreement": "The methods agree on its sign, and their range is 37% of their mean.", "changes_in_PBEsol's_energy_per_period_in_numerical_checks": {"a slab about 13 Å thick in place of 18": "-4 meV (2%)", "a k-mesh about 1.25 times as coarse each way": "+2 meV (1%)", "the two flat slabs of the nearest thicknesses in place of the line through all": "-1 meV (0%)"}, "vicinal_face's_surface_energy_J_per_m2": {"r²SCAN+rVV10": 2.922, "PBEsol": 2.942, "RPBE": 2.213, "LDA": 3.207}, "vicinal_face's_work_function_eV": {"r²SCAN+rVV10": 4.74, "PBEsol": 4.82, "LDA": 5.11}, "step_dipole_debye_per_period": {"r²SCAN+rVV10": 0.088, "PBEsol": 0.13, "LDA": 0.135}, "left_out": "That work function and the dipole aren't given in RPBE, where the runs met their tolerance on the energy before the densities had settled enough for those.", "in_PBEsol": {"missing_neighbours_per_period_beyond_the_terraces'": 1.44, "estimate_from_the_terrace's_energy_and_square_roots_of_neighbour_counts_meV_per_period": 456, "fall_in_the_step's_energy_by_relaxation_meV_per_period": 44, "slab": {"face": "(30-34)", "atoms": {"Co": 62}, "thickness_in_the_terrace's_layers": 9.6, "cell_ang": [[2.454, 0.0, 0.0], [0.0, 14.61, 0.0], [0.0, 0.0, 29.3]], "upper_face's_atoms_that_lack_neighbours": ["Co at 0.00 14.51 23.22; 8 neighbours; moved by +0.00 -0.01 -0.07; bonds -1.0%; d centre -2.02 eV; 1.77 μB", "Co at 0.00 2.28 23.19; 7 neighbours; moved by +0.00 -0.06 -0.10; bonds -1.9%; d centre -2.03 eV; 1.83 μB", "Co at 1.23 12.48 22.69; 9 neighbours; moved by +0.00 -0.02 -0.02; bonds -0.5%; d centre -2.00 eV; 1.68 μB", "Co at 1.23 10.07 22.67; 8 neighbours; moved by +0.00 +0.01 -0.04; bonds -0.7%; d centre -2.00 eV; 1.78 μB", "Co at 0.00 8.03 22.13; 9 neighbours; moved by +0.00 -0.01 -0.01; bonds -0.5%; d centre -2.00 eV; 1.69 μB", "Co at 0.00 5.61 22.12; 8 neighbours; moved by +0.00 +0.02 -0.02; bonds -0.9%; d centre -2.04 eV; 1.81 μB", "Co at 1.23 3.60 21.61; 11 neighbours; moved by +0.00 +0.03 +0.05; bonds -0.2%; d centre -2.12 eV; 1.56 μB"]}}}, {"ending": "the second, in which the atom with fewest neighbours is Co, with 7", "step_energy_meV_per_period": {"r²SCAN+rVV10": 289, "PBEsol": 288, "RPBE": 213, "LDA": 312}, "step_energy_meV_per_ang": {"r²SCAN+rVV10": 117.1, "PBEsol": 117.6, "RPBE": 84.7, "LDA": 128.5}, "agreement": "The methods agree on its sign, and their range is 36% of their mean.", "changes_in_PBEsol's_energy_per_period_in_numerical_checks": {"a slab about 13 Å thick in place of 18": "-5 meV (2%)", "a k-mesh about 1.25 times as coarse each way": "+3 meV (1%)", "the two flat slabs of the nearest thicknesses in place of the line through all": "-1 meV (0%)"}, "vicinal_face's_surface_energy_J_per_m2": {"r²SCAN+rVV10": 2.942, "PBEsol": 2.954, "RPBE": 2.219, "LDA": 3.217}, "vicinal_face's_work_function_eV": {"r²SCAN+rVV10": 4.75, "PBEsol": 4.83, "RPBE": 4.49, "LDA": 5.12}, "step_dipole_debye_per_period": {"r²SCAN+rVV10": 0.077, "PBEsol": 0.116, "RPBE": 0.097, "LDA": 0.124}, "change_in_PBEsol's_dipole_on_the_thinner_slab": "+0.003 debye (2%)", "in_PBEsol": {"missing_neighbours_per_period_beyond_the_terraces'": 1.44, "estimate_from_the_terrace's_energy_and_square_roots_of_neighbour_counts_meV_per_period": 426, "fall_in_the_step's_energy_by_relaxation_meV_per_period": 68, "slab": {"face": "(30-34)", "atoms": {"Co": 62}, "thickness_in_the_terrace's_layers": 9.6, "cell_ang": [[2.454, 0.0, 0.0], [0.0, 14.61, 0.0], [0.0, 0.0, 29.9]], "upper_face's_atoms_that_lack_neighbours": ["Co at 1.84 2.05 23.75; 7 neighbours; moved by +0.00 -0.08 -0.13; bonds -2.1%; d centre -1.97 eV; 1.77 μB", "Co at 0.61 0.07 23.27; 9 neighbours; moved by +0.00 -0.04 -0.03; bonds -0.8%; d centre -2.06 eV; 1.71 μB", "Co at 0.61 12.29 23.25; 8 neighbours; moved by +0.00 +0.00 -0.05; bonds -0.8%; d centre -2.01 eV; 1.77 μB", "Co at 1.84 10.26 22.71; 9 neighbours; moved by +0.00 -0.01 -0.01; bonds -0.5%; d centre -2.00 eV; 1.69 μB", "Co at 1.84 7.85 22.70; 8 neighbours; moved by +0.00 +0.02 -0.03; bonds -0.7%; d centre -2.00 eV; 1.78 μB", "Co at 0.61 3.41 22.21; 10 neighbours; moved by +0.00 +0.04 +0.06; bonds -0.1%; d centre -2.10 eV; 1.68 μB", "Co at 0.61 5.81 22.15; 9 neighbours; moved by +0.00 +0.00 -0.01; bonds -0.5%; d centre -2.01 eV; 1.70 μB"]}}}], "terrace's_surface_energy_J_per_m2": {"r²SCAN+rVV10": 2.836, "PBEsol": 2.848, "RPBE": 2.146, "LDA": 3.101}, "terrace's_work_function_eV": {"r²SCAN+rVV10": 4.83, "PBEsol": 4.96, "RPBE": 4.58, "LDA": 5.25}, "bulk_lattices_ang": {"r²SCAN+rVV10": {"a": 2.465, "c": 4.004}, "PBEsol": {"a": 2.454, "c": 3.961}, "RPBE": {"a": 2.514, "c": 4.067}, "LDA": {"a": 2.43, "c": 3.918}}, "bulk_moments_muB": {"r²SCAN+rVV10": 1.8, "PBEsol": 1.59, "RPBE": 1.66, "LDA": 1.51}, "doubts": ["Some of these results are doubtful; see the notes after them."], "notes_on_the_results": {"doubts": ["Of the first ending: The single points leave forces of up to 0.50 eV/Å in r²SCAN+rVV10, so relaxing further in that method would change the energy more than usual.", "Of the second ending: The single points leave forces of up to 0.48 eV/Å in r²SCAN+rVV10, so relaxing further in that method would change the energy more than usual."]}, "run_times": ["r²SCAN+rVV10 fit of a bulk lattice, in VASP (2 atoms): 2,502 s on 16 vCPUs (AMD EPYC).", "PBEsol fit of a bulk lattice, in VASP (2 atoms): 775 s on 16 vCPUs (AMD EPYC).", "RPBE fit of a bulk lattice, in VASP (2 atoms): 839 s on 16 vCPUs (AMD EPYC).", "LDA fit of a bulk lattice, in VASP (2 atoms): 757 s on 16 vCPUs (AMD EPYC).", "PBEsol relaxation of a slab, in VASP, 4 runs (44 to 62 atoms): 1,537 to 4,754 s each on 32 vCPUs (AMD EPYC).", "r²SCAN+rVV10 single point of a slab, in VASP, 2 runs (62 atoms): 19,079 to 25,730 s each on 32 vCPUs (AMD EPYC).", "PBEsol relaxation of a slab, in VASP, 11 runs (8 to 28 atoms): 657 to 7,277 s each on 16 vCPUs (AMD EPYC).", "r²SCAN+rVV10 single point of a slab, in VASP, 13 runs (8 to 28 atoms): 2,166 to 33,073 s each on 16 vCPUs (AMD EPYC, Intel Xeon).", "PBEsol relaxation of a slab, in VASP, which ended unfinished, 3 runs (26 to 28 atoms): 7,370 to 7,522 s each on 16 vCPUs (AMD EPYC, Intel Xeon).", "PBEsol single point of a slab, in VASP, 6 runs (44 to 62 atoms): 3,019 to 11,543 s each on 32 vCPUs (AMD EPYC, Intel Xeon).", "PBEsol single point of a slab, in VASP, 14 runs (8 to 28 atoms): 948 to 14,544 s each on 16 vCPUs (AMD EPYC, Intel Xeon).", "RPBE single point of a slab, in VASP, 2 runs (62 atoms): 7,277 to 10,766 s each on 32 vCPUs (AMD EPYC, Intel Xeon).", "RPBE single point of a slab, in VASP, 11 runs (8 to 28 atoms): 666 to 13,649 s each on 16 vCPUs (AMD EPYC).", "LDA single point of a slab, in VASP, 2 runs (62 atoms): 6,952 to 7,030 s each on 32 vCPUs (AMD EPYC, Intel Xeon).", "LDA single point of a slab, in VASP, 14 runs (8 to 28 atoms): 484 to 13,842 s each on 16 vCPUs (AMD EPYC, Intel Xeon)."]}